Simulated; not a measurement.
{"material": "CuSe₂ on Ge(001)", "family": "metallic compounds on silicon and germanium", "design": {"semiconductor": "Ge", "face": "(001)", "contact": "CuSe2"}, "name": "CuSe₂ on Ge(001)", "semiconductor": "Ge", "semiconductor_face": "(001)", "contact": "CuSe2", "contact_structure": "relaxed from COD 4105298", "contact_space_group": "Pnnm", "spin": "none, so any magnetic order is left out", "terminating_element": null, "segregated_element": null, "method": "Periodic cells of alternating semiconductor and contact, each with two interfaces and its own orientation of the contact, which takes the strain. The learned potential PET-MAD chose each cell's endings and arrangement. Our DFT code then relaxed all but the semiconductor's middle in r²SCAN (PAW, 480 eV). A barrier joins r²SCAN's Fermi level to the bulk's HSE06 band edges through the electrostatic potential in that middle, with spin–orbit coupling in the valence edge. It and the interface energy are means of the cell's two interfaces. The interface energy is against the bulk semiconductor and the strained contact, whose strain energy is the learned potential's, at the chemical potentials given, which are in the middle of any range that is left free, and against the pure element for any added atoms. That with no reservoir has each cell at the potentials that favour it least, of those that the two crystals allow. A relaxation has settled once its forces are under 0.12 eV/Å and the next step promises under 0.03 eV, or once they are under 0.35 eV/Å and two steps have gained under 0.03 eV.", "check_against_measurements": {"summary": "This method failed its comparison with measurements on such contacts. Against published barriers of 12 compound contacts on Si and Ge, half of them sputtered nitrides and most with one reading, it was 0.30 eV off (root mean square). The difference between two contacts was 0.36 eV off, which is worse than the 0.26 eV of predicting none, and had the right sign in only 7 of 18 pairs that differ by 0.2 eV or more. Three of the nitrides, including the worst miss, had an amorphous layer at the interface, which the calculation lacks, but it fails without them too. SiGe and interface energies are unchecked. So these values are this method's, and aren't known to be a real contact's.", "properties": {}}, "known_limit": "In the comparison with measurements, six of the seven contacts on Ge whose electron barriers were calculated under 0.35 eV measure 0.49 to 0.60 eV. So a low calculated electron barrier on Ge, or a high one for holes, is probably not a real contact's.", "notes": ["every interface is clean and at 0 K; the search lets the outer 3 to 4 Å of each crystal mix, which for a reactive metal can take up most or all of the contact, as that may be only 11 Å thick", "the search is short and can miss the lowest arrangement, and the barriers have no image lowering or band bending", "the k-mesh is shifted to leave out the zone's centre, so states at a band's very edge aren't sampled; a negative barrier means that the Fermi level lies in the band, and its size is rough", "VASP supplied the band edges' small steps from the k-mesh to the true extrema, and the spin–orbit shift"], "caution": "Some of these results are doubtful; see the notes after them.", "electron_barrier_eV": 0.26, "hole_barrier_eV": 0.4, "hse06_band_gap_eV": 0.65, "interface_energy_J_per_m2": 0.15, "interface_energy_with_no_reservoir_J_per_m2": 0.18, "values_are": "means over the cells", "cells_without_a_result": 0, "barrier_standard_error_eV": 0.11, "barrier_standard_error_is": "from these cells' scatter", "chemical_potentials_against_the_elements_eV": {"Ge": 0.0, "Cu": -0.2, "Se": -0.1}, "cells": [{"contact_face": "(110)", "contact_strains_percent": [6.4, 0.6], "area_angstrom2": 64.4, "formula": "Cu16Ge72Se32", "electron_barrier_eV": 0.12, "hole_barrier_eV": 0.53, "interface_energy_J_per_m2": 0.05, "k_mesh": [4, 4, 1], "largest_force_eV_per_angstrom": 0.036, "relaxation_settled": true, "thickest_mixed_layer_angstrom": 0.0, "contact_atoms": 48, "contact_atoms_over_3.6_angstrom_from_the_semiconductors": 40, "structure_from_the_learned_potential": {"lattice_angstrom": [[8.027, 0.0, 0.0], [0.0, 8.027, 0.0], [0.408, -1.758, 42.106]], "species": ["Se", "Se", "Se", "Se", "Cu", "Cu", "Cu", "Cu", "Se", "Se", "Se", "Se", "Ge", "Ge", "Ge", "Ge", "Ge", "Ge", "Ge", "Ge", "Ge", "Ge", "Ge", "Ge", "Ge", "Ge", "Ge", "Ge", "Ge", "Ge", "Ge", "Ge", "Ge", "Ge", "Ge", "Ge", "Ge", "Ge", "Ge", "Ge", "Ge", "Ge", "Ge", "Ge", "Ge", "Ge", "Ge", "Ge", "Ge", "Ge", "Ge", "Ge", "Ge", "Ge", "Ge", "Ge", "Ge", "Ge", "Ge", "Ge", "Ge", "Ge", "Ge", "Ge", "Ge", "Ge", "Ge", "Ge", "Ge", "Ge", "Ge", "Ge", "Ge", "Ge", "Ge", "Ge", "Ge", "Ge", "Ge", "Ge", "Ge", "Ge", "Ge", "Ge", "Se", "Se", "Se", "Se", "Cu", "Cu", "Cu", "Cu", "Se", "Se", "Se", "Se", "Se", "Se", "Se", "Se", "Cu", "Cu", "Cu", "Cu", "Se", "Se", "Se", "Se", "Se", "Se", "Se", "Se", "Cu", "Cu", "Cu", "Cu", "Se", "Se", "Se", "Se"], "cartesian_positions_angstrom": [[0.933, 3.233, -16.176], [4.946, 3.232, -16.176], [6.686, 6.213, -15.362], [2.673, 6.213, -15.362], [4.688, 7.466, -15.019], [0.674, 7.466, -15.019], [6.966, 3.88, -15.014], [2.953, 3.88, -15.014], [0.115, 3.986, -12.82], [4.129, 3.986, -12.82], [3.911, 8.047, -12.786], [7.925, 0.02, -12.787], [3.974, 6.017, -11.395], [7.987, 6.017, -11.395], [4.066, 2.022, -11.354], [0.053, 2.022, -11.355], [5.985, 6.023, -9.975], [1.972, 6.023, -9.975], [6.068, 2.017, -9.946], [2.054, 2.017, -9.946], [6.029, 8.028, -8.544], [2.016, 8.028, -8.544], [2.01, 4.028, -8.537], [6.024, 4.028, -8.537], [4.021, 8.026, -7.11], [8.034, 8.026, -7.109], [4.016, 4.02, -7.105], [8.03, 4.02, -7.105], [4.016, 6.024, -5.679], [4.013, 2.009, -5.683], [0.002, 6.024, -5.679], [0.0, 2.009, -5.683], [6.02, 2.007, -4.257], [6.02, 6.02, -4.257], [2.007, 2.007, -4.257], [2.007, 6.02, -4.257], [6.02, 4.013, -2.838], [6.02, 8.027, -2.838], [2.007, 4.013, -2.838], [2.007, 8.027, -2.838], [0.0, 0.0, -1.419], [0.0, 4.013, -1.419], [4.013, 0.0, -1.419], [4.013, 4.013, -1.419], [0.0, 2.007, 0.0], [0.0, 6.02, 0.0], [4.013, 2.007, 0.0], [4.013, 6.02, 0.0], [2.007, 6.02, 1.419], [2.007, 2.007, 1.419], [6.02, 6.02, 1.419], [6.02, 2.007, 1.419], [2.007, 8.027, 2.838], [2.007, 4.013, 2.838], [6.02, 8.027, 2.838], [6.02, 4.013, 2.838], [4.013, 4.013, 4.257], [4.013, 0.0, 4.257], [8.027, 4.013, 4.257], [8.027, 0.0, 4.257], [4.005, 6.019, 5.68], [4.014, 2.007, 5.683], [8.019, 6.019, 5.679], [8.028, 2.007, 5.683], [1.996, 6.015, 7.102], [6.01, 6.015, 7.102], [6.021, 2.004, 7.11], [2.007, 2.004, 7.11], [6.011, 8.017, 8.528], [1.999, 8.018, 8.529], [1.998, 4.014, 8.535], [6.011, 4.014, 8.534], [4.004, 8.011, 9.963], [8.017, 8.011, 9.962], [4.003, 4.009, 9.971], [8.016, 4.009, 9.97], [3.956, 1.993, 11.371], [7.969, 1.993, 11.371], [4.045, 6.014, 11.397], [0.032, 6.014, 11.397], [5.956, 1.985, 12.778], [1.943, 1.985, 12.778], [6.057, 6.019, 12.816], [2.044, 6.019, 12.816], [6.113, 3.986, 14.208], [2.1, 3.986, 14.208], [1.892, 0.017, 14.245], [5.906, 0.017, 14.244], [3.048, 0.12, 16.449], [7.061, 0.12, 16.449], [5.334, 4.563, 16.445], [1.321, 4.563, 16.445], [7.349, 5.813, 16.797], [3.336, 5.813, 16.797], [5.07, 0.767, 17.605], [1.056, 0.767, 17.605], [1.192, 3.056, 18.255], [5.206, 3.056, 18.255], [3.215, 5.954, 19.18], [7.229, 5.954, 19.18], [3.21, 3.516, 19.85], [7.224, 3.516, 19.85], [1.176, 7.514, 19.839], [5.189, 7.514, 19.839], [3.195, 1.081, 20.604], [7.208, 1.081, 20.604], [1.2, 3.98, 21.502], [5.213, 3.98, 21.502], [1.194, 6.286, 22.032], [5.208, 6.286, 22.032], [3.218, 1.164, 22.935], [7.231, 1.164, 22.935], [3.203, 6.756, 23.688], [7.216, 6.756, 23.688], [1.225, 2.758, 23.702], [5.238, 2.758, 23.702], [3.197, 4.316, 24.361], [7.21, 4.316, 24.361], [1.211, 7.214, 25.273], [5.224, 7.214, 25.273]]}, "structure_relaxed_in_r2scan": {"lattice_angstrom": [[8.027, 0.0, 0.0], [0.0, 8.027, 0.0], [0.398, -1.805, 42.146]], "species": ["Se", "Se", "Se", "Se", "Cu", "Cu", "Cu", "Cu", "Se", "Se", "Se", "Se", "Ge", "Ge", "Ge", "Ge", "Ge", "Ge", "Ge", "Ge", "Ge", "Ge", "Ge", "Ge", "Ge", "Ge", "Ge", "Ge", "Ge", "Ge", "Ge", "Ge", "Ge", "Ge", "Ge", "Ge", "Ge", "Ge", "Ge", "Ge", "Ge", "Ge", "Ge", "Ge", "Ge", "Ge", "Ge", "Ge", "Ge", "Ge", "Ge", "Ge", "Ge", "Ge", "Ge", "Ge", "Ge", "Ge", "Ge", "Ge", "Ge", "Ge", "Ge", "Ge", "Ge", "Ge", "Ge", "Ge", "Ge", "Ge", "Ge", "Ge", "Ge", "Ge", "Ge", "Ge", "Ge", "Ge", "Ge", "Ge", "Ge", "Ge", "Ge", "Ge", "Se", "Se", "Se", "Se", "Cu", "Cu", "Cu", "Cu", "Se", "Se", "Se", "Se", "Se", "Se", "Se", "Se", "Cu", "Cu", "Cu", "Cu", "Se", "Se", "Se", "Se", "Se", "Se", "Se", "Se", "Cu", "Cu", "Cu", "Cu", "Se", "Se", "Se", "Se"], "cartesian_positions_angstrom": [[0.911, 3.241, -16.169], [4.924, 3.241, -16.169], [6.704, 6.218, -15.384], [2.691, 6.218, -15.384], [4.702, 7.504, -15.04], [0.689, 7.504, -15.04], [6.931, 3.875, -15.011], [2.918, 3.875, -15.011], [0.125, 3.97, -12.87], [4.139, 3.97, -12.87], [3.84, 8.024, -12.842], [7.853, -0.003, -12.842], [3.992, 6.007, -11.398], [8.006, 6.007, -11.398], [4.057, 2.005, -11.365], [0.044, 2.005, -11.365], [6.004, 6.019, -9.978], [1.99, 6.019, -9.978], [6.059, 2.008, -9.954], [2.045, 2.008, -9.954], [6.029, 8.023, -8.544], [2.016, 8.023, -8.544], [2.004, 4.02, -8.541], [6.018, 4.02, -8.541], [4.02, 8.023, -7.112], [8.033, 8.023, -7.112], [4.012, 4.018, -7.11], [8.025, 4.018, -7.11], [4.015, 6.021, -5.683], [4.013, 2.007, -5.688], [0.002, 6.021, -5.683], [-0.0, 2.007, -5.688], [6.02, 2.007, -4.257], [6.02, 6.02, -4.257], [2.007, 2.007, -4.257], [2.007, 6.02, -4.257], [6.02, 4.013, -2.838], [6.02, 8.027, -2.838], [2.007, 4.013, -2.838], [2.007, 8.027, -2.838], [0.0, 0.0, -1.419], [0.0, 4.013, -1.419], [4.013, 0.0, -1.419], [4.013, 4.013, -1.419], [0.0, 2.007, 0.0], [0.0, 6.02, 0.0], [4.013, 2.007, 0.0], [4.013, 6.02, 0.0], [2.007, 6.02, 1.419], [2.007, 2.007, 1.419], [6.02, 6.02, 1.419], [6.02, 2.007, 1.419], [2.007, 8.027, 2.838], [2.007, 4.013, 2.838], [6.02, 8.027, 2.838], [6.02, 4.013, 2.838], [4.013, 4.013, 4.257], [4.013, 0.0, 4.257], [8.027, 4.013, 4.257], [8.027, 0.0, 4.257], [4.007, 6.019, 5.68], [4.012, 2.007, 5.684], [8.02, 6.019, 5.68], [8.025, 2.007, 5.684], [1.998, 6.018, 7.105], [6.012, 6.018, 7.105], [6.018, 2.006, 7.113], [2.005, 2.006, 7.113], [6.018, 8.02, 8.532], [2.004, 8.02, 8.532], [1.995, 4.017, 8.534], [6.008, 4.017, 8.534], [4.012, 8.018, 9.963], [8.025, 8.018, 9.963], [3.999, 4.016, 9.966], [8.012, 4.016, 9.966], [3.967, 2.004, 11.375], [7.98, 2.004, 11.375], [4.024, 6.02, 11.399], [0.011, 6.02, 11.399], [5.969, 2.007, 12.784], [1.955, 2.007, 12.784], [6.036, 6.032, 12.818], [2.022, 6.032, 12.818], [6.185, 4.016, 14.259], [2.171, 4.016, 14.259], [1.871, 0.042, 14.288], [5.885, 0.042, 14.288], [3.089, 0.144, 16.429], [7.102, 0.144, 16.43], [5.319, 4.544, 16.452], [1.306, 4.544, 16.452], [7.331, 5.829, 16.796], [3.318, 5.829, 16.796], [5.097, 0.783, 17.583], [1.084, 0.783, 17.583], [1.194, 3.063, 18.287], [5.207, 3.063, 18.287], [3.211, 5.977, 19.179], [7.224, 5.977, 19.179], [3.204, 3.522, 19.861], [7.217, 3.522, 19.861], [1.172, 7.491, 19.833], [5.186, 7.491, 19.833], [3.194, 1.061, 20.623], [7.207, 1.061, 20.623], [1.198, 3.992, 21.501], [5.211, 3.992, 21.501], [1.198, 6.264, 22.054], [5.211, 6.264, 22.054], [3.214, 1.169, 22.934], [7.228, 1.169, 22.934], [3.205, 6.733, 23.696], [7.218, 6.734, 23.696], [1.223, 2.764, 23.723], [5.236, 2.764, 23.723], [3.199, 4.274, 24.378], [7.213, 4.274, 24.378], [1.2, 7.185, 25.271], [5.213, 7.185, 25.271]]}}, {"contact_face": "(101)", "contact_strains_percent": [2.5, 1.0], "area_angstrom2": 80.5, "formula": "Cu17Ge87Se41", "electron_barrier_eV": 0.47, "hole_barrier_eV": 0.18, "interface_energy_J_per_m2": 0.19, "rough_electron_barriers_at_the_semiconductors_upper_and_lower_faces_from_the_field_in_its_middle_eV": [0.25, 0.7], "k_mesh": [4, 4, 1], "largest_force_eV_per_angstrom": 0.045, "relaxation_settled": true, "thickest_mixed_layer_angstrom": 0.4, "contact_atoms": 58, "contact_atoms_over_3.6_angstrom_from_the_semiconductors": 46, "structure_from_the_learned_potential": {"lattice_angstrom": [[4.013, 8.027, 0.0], [-8.027, 4.013, 0.0], [-1.773, 2.149, 41.522]], "species": ["Se", "Se", "Se", "Cu", "Cu", "Se", "Cu", "Cu", "Se", "Se", "Se", "Se", "Se", "Se", "Ge", "Ge", "Se", "Se", "Ge", "Ge", "Ge", "Ge", "Ge", "Ge", "Ge", "Ge", "Ge", "Ge", "Ge", "Ge", "Ge", "Ge", "Ge", "Ge", "Ge", "Ge", "Ge", "Ge", "Ge", "Ge", "Ge", "Ge", "Ge", "Ge", "Ge", "Ge", "Ge", "Ge", "Ge", "Ge", "Ge", "Ge", "Ge", "Ge", "Ge", "Ge", "Ge", "Ge", "Ge", "Ge", "Ge", "Ge", "Ge", "Ge", "Ge", "Ge", "Ge", "Ge", "Ge", "Ge", "Ge", "Ge", "Ge", "Ge", "Ge", "Ge", "Ge", "Ge", "Ge", "Ge", "Ge", "Ge", "Ge", "Ge", "Ge", "Ge", "Ge", "Ge", "Ge", "Ge", "Ge", "Ge", "Ge", "Ge", "Ge", "Ge", "Ge", "Ge", "Ge", "Ge", "Ge", "Ge", "Ge", "Se", "Se", "Se", "Se", "Se", "Cu", "Se", "Se", "Se", "Se", "Cu", "Cu", "Se", "Cu", "Cu", "Se", "Se", "Se", "Se", "Se", "Se", "Se", "Cu", "Cu", "Cu", "Cu", "Se", "Se", "Se", "Se", "Se", "Se", "Se", "Se", "Cu", "Cu", "Cu", "Cu", "Se", "Se", "Se", "Se"], "cartesian_positions_angstrom": [[-5.628, 5.976, -15.16], [0.015, 7.894, -15.13], [-2.544, 10.323, -15.133], [-1.746, 6.086, -15.072], [-4.146, 2.508, -14.954], [-0.195, 4.27, -15.024], [-5.762, 8.517, -14.773], [-0.121, 0.258, -14.648], [-3.742, 4.878, -14.294], [1.894, 6.899, -14.114], [-1.148, 2.465, -13.87], [-3.552, 8.695, -13.623], [-7.279, 4.111, -12.346], [-0.01, 10.01, -11.454], [-3.945, 9.988, -11.488], [-0.054, 2.259, -11.498], [-0.123, 5.758, -11.348], [-3.94, 6.317, -11.236], [1.932, 5.985, -10.059], [-2.092, 2.014, -10.022], [-1.918, 9.968, -9.982], [-5.988, 6.147, -9.956], [-1.999, 6.01, -9.813], [-6.005, 4.027, -8.618], [1.997, 8.017, -8.614], [-2.064, 3.95, -8.497], [2.024, 4.079, -8.488], [-1.934, 8.049, -8.465], [4.021, 8.023, -7.183], [-0.018, 4.012, -7.114], [-4.059, 4.016, -7.099], [-3.98, 8.056, -7.094], [0.058, 8.017, -7.08], [0.002, 10.037, -5.672], [-4.016, 6.032, -5.681], [-4.008, 10.064, -5.687], [0.0, 1.99, -5.702], [0.001, 6.006, -5.671], [2.007, 6.02, -4.257], [-2.007, 2.007, -4.257], [-2.007, 6.02, -4.257], [-2.007, 10.033, -4.257], [-6.02, 6.02, -4.257], [2.007, 8.027, -2.838], [-2.007, 4.013, -2.838], [-2.007, 8.027, -2.838], [-6.02, 4.013, -2.838], [-6.02, 8.027, -2.838], [-4.013, 8.027, -1.419], [0.0, 0.0, -1.419], [0.0, 4.013, -1.419], [0.0, 8.027, -1.419], [-4.013, 4.013, -1.419], [-4.013, 10.033, 0.0], [0.0, 2.007, 0.0], [0.0, 6.02, 0.0], [0.0, 10.033, 0.0], [-4.013, 6.02, 0.0], [-2.007, 6.02, 1.419], [-2.007, 10.033, 1.419], [-6.02, 6.02, 1.419], [2.007, 6.02, 1.419], [-2.007, 2.007, 1.419], [-2.007, 8.027, 2.838], [-6.02, 4.013, 2.838], [-6.02, 8.027, 2.838], [2.007, 8.027, 2.838], [-2.007, 4.013, 2.838], [0.0, 4.013, 4.257], [0.0, 8.027, 4.257], [-4.013, 4.013, 4.257], [-4.013, 8.027, 4.257], [0.0, 0.0, 4.257], [-0.004, 6.019, 5.683], [-0.005, 10.032, 5.681], [-4.016, 6.02, 5.681], [-4.018, 10.033, 5.681], [-0.006, 2.006, 5.681], [-6.025, 6.019, 7.103], [-2.013, 10.03, 7.104], [-2.012, 6.014, 7.107], [2.002, 6.015, 7.108], [-2.014, 1.998, 7.106], [-2.025, 4.003, 8.529], [-6.032, 4.012, 8.526], [-2.012, 8.024, 8.529], [-6.027, 8.021, 8.533], [1.996, 8.019, 8.537], [-0.017, 4.001, 9.956], [-4.034, 4.008, 9.964], [-4.017, 8.018, 9.965], [-0.013, 8.013, 9.969], [-4.02, 12.034, 9.968], [-0.021, 10.026, 11.375], [-0.038, 5.999, 11.372], [-0.018, 2.001, 11.379], [-4.016, 6.011, 11.379], [-4.014, 10.027, 11.378], [1.986, 5.965, 12.756], [-2.029, 2.061, 12.79], [-6.031, 6.071, 12.781], [-2.018, 9.958, 12.811], [-2.026, 5.994, 12.818], [1.86, 8.011, 14.191], [-6.021, 8.039, 14.211], [-5.933, 4.016, 14.217], [-2.002, 7.982, 14.238], [-2.045, 4.006, 14.249], [-0.038, -0.01, 15.154], [-2.063, 6.194, 17.312], [-1.414, 9.784, 17.316], [0.429, 3.561, 17.345], [-0.04, 0.123, 17.48], [-3.247, 8.258, 18.067], [0.326, 5.966, 18.098], [3.014, 6.086, 18.282], [-5.575, 4.096, 18.143], [-1.502, 2.192, 18.152], [0.463, 8.724, 18.316], [-5.671, 6.632, 18.35], [-3.009, 4.262, 18.338], [-0.783, 2.249, 20.485], [-2.754, 8.249, 20.441], [-0.204, 5.782, 20.454], [-6.201, 3.766, 20.484], [-2.295, 4.269, 20.852], [-4.326, 10.252, 20.795], [-6.224, 6.293, 20.85], [-0.172, 8.317, 20.844], [-3.7, 6.332, 21.415], [2.312, 8.339, 21.451], [-4.314, 2.78, 21.482], [1.669, 4.774, 21.464], [-1.521, 4.356, 23.358], [-3.498, 10.374, 23.232], [-0.862, 7.922, 23.353], [-6.901, 5.895, 23.362], [-2.886, 6.438, 23.873], [3.068, 8.418, 23.885], [1.025, 4.412, 23.908], [-1.0, 10.405, 23.946], [-4.406, 8.477, 24.268], [-2.423, 2.49, 24.484], [-4.997, 4.902, 24.354], [1.029, 6.936, 24.347]]}, "structure_relaxed_in_r2scan": {"lattice_angstrom": [[4.013, 8.027, 0.0], [-8.027, 4.013, 0.0], [-1.666, 2.24, 41.529]], "species": ["Se", "Se", "Se", "Cu", "Cu", "Se", "Cu", "Cu", "Se", "Se", "Se", "Se", "Se", "Se", "Ge", "Ge", "Se", "Se", "Ge", "Ge", "Ge", "Ge", "Ge", "Ge", "Ge", "Ge", "Ge", "Ge", "Ge", "Ge", "Ge", "Ge", "Ge", "Ge", "Ge", "Ge", "Ge", "Ge", "Ge", "Ge", "Ge", "Ge", "Ge", "Ge", "Ge", "Ge", "Ge", "Ge", "Ge", "Ge", "Ge", "Ge", "Ge", "Ge", "Ge", "Ge", "Ge", "Ge", "Ge", "Ge", "Ge", "Ge", "Ge", "Ge", "Ge", "Ge", "Ge", "Ge", "Ge", "Ge", "Ge", "Ge", "Ge", "Ge", "Ge", "Ge", "Ge", "Ge", "Ge", "Ge", "Ge", "Ge", "Ge", "Ge", "Ge", "Ge", "Ge", "Ge", "Ge", "Ge", "Ge", "Ge", "Ge", "Ge", "Ge", "Ge", "Ge", "Ge", "Ge", "Ge", "Ge", "Ge", "Ge", "Se", "Se", "Se", "Se", "Se", "Cu", "Se", "Se", "Se", "Se", "Cu", "Cu", "Se", "Cu", "Cu", "Se", "Se", "Se", "Se", "Se", "Se", "Se", "Cu", "Cu", "Cu", "Cu", "Se", "Se", "Se", "Se", "Se", "Se", "Se", "Se", "Cu", "Cu", "Cu", "Cu", "Se", "Se", "Se", "Se"], "cartesian_positions_angstrom": [[-5.727, 6.001, -15.18], [-0.048, 7.692, -15.197], [-2.475, 10.28, -15.085], [-1.847, 6.067, -15.053], [-3.982, 2.526, -14.858], [-0.467, 4.071, -15.194], [-5.744, 8.436, -14.805], [-0.211, 0.168, -14.68], [-3.836, 4.931, -14.29], [1.826, 6.699, -14.166], [-1.578, 2.238, -14.223], [-3.491, 8.699, -13.578], [-7.285, 4.174, -12.424], [0.037, 10.045, -11.369], [-3.915, 10.094, -11.471], [0.027, 2.402, -11.588], [-0.134, 5.839, -11.302], [-3.967, 6.317, -11.177], [1.939, 6.005, -10.007], [-1.961, 2.026, -10.015], [-1.904, 10.015, -9.944], [-6.042, 6.083, -9.91], [-2.015, 6.026, -9.763], [-5.985, 4.031, -8.547], [2.015, 8.048, -8.584], [-2.042, 3.95, -8.483], [2.03, 4.046, -8.49], [-1.946, 8.069, -8.449], [4.025, 8.027, -7.15], [-0.002, 4.032, -7.102], [-4.026, 4.009, -7.065], [-3.992, 8.065, -7.082], [0.06, 8.031, -7.074], [0.007, 10.033, -5.656], [-4.015, 6.035, -5.676], [-4.009, 10.064, -5.674], [0.002, 2.006, -5.696], [0.001, 6.023, -5.667], [2.007, 6.02, -4.257], [-2.007, 2.007, -4.257], [-2.007, 6.02, -4.257], [-2.007, 10.033, -4.257], [-6.02, 6.02, -4.257], [2.007, 8.027, -2.838], [-2.007, 4.013, -2.838], [-2.007, 8.027, -2.838], [-6.02, 4.013, -2.838], [-6.02, 8.027, -2.838], [-4.013, 8.027, -1.419], [0.0, 0.0, -1.419], [0.0, 4.013, -1.419], [0.0, 8.027, -1.419], [-4.013, 4.013, -1.419], [-4.013, 10.033, 0.0], [0.0, 2.007, 0.0], [0.0, 6.02, 0.0], [0.0, 10.033, 0.0], [-4.013, 6.02, 0.0], [-2.007, 6.02, 1.419], [-2.007, 10.033, 1.419], [-6.02, 6.02, 1.419], [2.007, 6.02, 1.419], [-2.007, 2.007, 1.419], [-2.007, 8.027, 2.838], [-6.02, 4.013, 2.838], [-6.02, 8.027, 2.838], [2.007, 8.027, 2.838], [-2.007, 4.013, 2.838], [0.0, 4.013, 4.257], [0.0, 8.027, 4.257], [-4.013, 4.013, 4.257], [-4.013, 8.027, 4.257], [0.0, 0.0, 4.257], [-0.002, 6.019, 5.679], [-0.002, 10.032, 5.677], [-4.014, 6.02, 5.677], [-4.016, 10.033, 5.678], [-0.002, 2.006, 5.678], [-6.02, 6.021, 7.098], [-2.009, 10.032, 7.098], [-2.009, 6.017, 7.102], [2.005, 6.017, 7.102], [-2.01, 2.001, 7.101], [-2.015, 4.007, 8.519], [-6.022, 4.013, 8.514], [-2.008, 8.026, 8.518], [-6.022, 8.024, 8.522], [2.002, 8.022, 8.524], [-0.008, 4.008, 9.941], [-4.023, 4.011, 9.944], [-4.011, 8.022, 9.947], [-0.006, 8.019, 9.948], [-4.011, 12.038, 9.942], [-0.006, 10.03, 11.361], [-0.024, 6.008, 11.359], [-0.003, 2.002, 11.36], [-4.002, 6.014, 11.362], [-4.001, 10.035, 11.36], [2.002, 5.968, 12.725], [-2.011, 2.064, 12.757], [-6.018, 6.074, 12.748], [-2.004, 9.964, 12.779], [-2.015, 6.005, 12.79], [1.868, 8.012, 14.184], [-6.03, 8.042, 14.187], [-5.935, 4.022, 14.214], [-1.994, 7.992, 14.23], [-2.038, 4.012, 14.223], [-0.036, 0.003, 15.177], [-2.064, 6.178, 17.309], [-1.496, 9.728, 17.371], [0.432, 3.603, 17.392], [-0.02, 0.151, 17.519], [-3.348, 8.156, 18.071], [0.31, 5.986, 18.1], [3.003, 6.107, 18.298], [-5.556, 4.08, 18.094], [-1.491, 2.178, 18.095], [0.43, 8.703, 18.308], [-5.622, 6.648, 18.314], [-3.023, 4.226, 18.267], [-0.837, 2.289, 20.46], [-2.754, 8.247, 20.444], [-0.214, 5.782, 20.475], [-6.181, 3.817, 20.474], [-2.308, 4.275, 20.819], [-4.38, 10.268, 20.765], [-6.189, 6.313, 20.822], [-0.18, 8.338, 20.804], [-3.625, 6.329, 21.475], [2.279, 8.381, 21.421], [-4.328, 2.82, 21.488], [1.658, 4.75, 21.461], [-1.47, 4.315, 23.389], [-3.57, 10.391, 23.178], [-0.85, 7.962, 23.31], [-6.882, 5.855, 23.29], [-2.897, 6.421, 23.92], [3.094, 8.408, 23.87], [1.03, 4.407, 23.882], [-1.025, 10.383, 23.921], [-4.433, 8.517, 24.272], [-2.33, 2.429, 24.468], [-5.035, 4.851, 24.309], [1.022, 6.97, 24.314]]}}, {"contact_face": "(100)", "contact_strains_percent": [6.4, -2.8], "area_angstrom2": 96.6, "formula": "Cu19Ge103Se40", "electron_barrier_eV": 0.17, "hole_barrier_eV": 0.48, "interface_energy_J_per_m2": 0.21, "rough_electron_barriers_at_the_semiconductors_upper_and_lower_faces_from_the_field_in_its_middle_eV": [0.28, 0.07], "k_mesh": [4, 2, 1], "largest_force_eV_per_angstrom": 0.043, "relaxation_settled": true, "thickest_mixed_layer_angstrom": 0.8, "contact_atoms": 59, "contact_atoms_over_3.6_angstrom_from_the_semiconductors": 43, "structure_from_the_learned_potential": {"lattice_angstrom": [[8.027, 0.0, 0.0], [0.0, 12.04, 0.0], [1.71, -1.563, 38.434]], "species": ["Cu", "Se", "Se", "Se", "Se", "Cu", "Se", "Se", "Se", "Se", "Se", "Se", "Cu", "Cu", "Se", "Ge", "Se", "Se", "Se", "Se", "Se", "Ge", "Ge", "Ge", "Ge", "Ge", "Ge", "Ge", "Ge", "Ge", "Ge", "Ge", "Ge", "Ge", "Ge", "Ge", "Ge", "Ge", "Ge", "Ge", "Ge", "Ge", "Ge", "Ge", "Ge", "Ge", "Ge", "Ge", "Ge", "Ge", "Ge", "Ge", "Ge", "Ge", "Ge", "Ge", "Ge", "Ge", "Ge", "Ge", "Ge", "Ge", "Ge", "Ge", "Ge", "Ge", "Ge", "Ge", "Ge", "Ge", "Ge", "Ge", "Ge", "Ge", "Ge", "Ge", "Ge", "Ge", "Ge", "Ge", "Ge", "Ge", "Ge", "Ge", "Ge", "Ge", "Ge", "Ge", "Ge", "Ge", "Ge", "Ge", "Ge", "Ge", "Ge", "Ge", "Ge", "Ge", "Ge", "Ge", "Ge", "Ge", "Ge", "Ge", "Ge", "Ge", "Ge", "Ge", "Ge", "Ge", "Ge", "Ge", "Ge", "Ge", "Ge", "Ge", "Ge", "Ge", "Ge", "Ge", "Ge", "Ge", "Ge", "Se", "Se", "Se", "Se", "Cu", "Se", "Se", "Cu", "Se", "Se", "Cu", "Cu", "Cu", "Cu", "Cu", "Se", "Se", "Se", "Se", "Se", "Se", "Se", "Se", "Cu", "Cu", "Cu", "Cu", "Se", "Se", "Se", "Se", "Se", "Se", "Se", "Se", "Cu", "Cu", "Cu", "Cu"], "cartesian_positions_angstrom": [[4.142, 8.591, -18.675], [2.997, 3.404, -17.542], [7.48, 4.939, -16.537], [6.631, 11.844, -16.599], [2.713, 11.377, -16.311], [0.011, 2.648, -16.424], [6.707, 9.087, -16.1], [3.028, 9.048, -16.542], [4.691, 5.806, -15.841], [2.295, 6.001, -15.478], [6.268, 1.599, -15.077], [1.847, 1.928, -14.898], [5.135, 7.905, -14.878], [1.916, 4.161, -14.06], [0.35, 10.725, -13.63], [0.128, 1.016, -13.585], [7.896, 7.743, -12.764], [3.85, 8.084, -12.852], [7.894, 4.249, -12.752], [4.061, 12.048, -12.761], [4.039, 4.028, -12.81], [8.055, 9.765, -11.484], [8.002, 2.219, -11.444], [4.053, 6.052, -11.41], [4.039, 10.073, -11.369], [4.0, 2.004, -11.359], [8.04, 6.029, -11.17], [1.999, 9.994, -10.002], [6.075, 10.032, -10.016], [1.963, 2.032, -9.996], [6.032, 2.039, -9.982], [2.09, 6.029, -9.91], [5.994, 6.038, -9.878], [1.969, 12.03, -8.602], [6.046, 12.044, -8.591], [2.031, 4.007, -8.525], [5.996, 4.011, -8.506], [2.04, 8.042, -8.512], [6.026, 8.071, -8.52], [4.005, 12.038, -7.171], [8.031, 4.023, -7.111], [8.024, 12.044, -7.117], [4.032, 8.052, -7.08], [4.01, 3.991, -7.07], [8.042, 8.033, -7.101], [4.012, 1.976, -5.683], [4.016, 6.024, -5.678], [4.014, 10.062, -5.683], [0.002, 2.013, -5.687], [0.001, 6.025, -5.679], [0.001, 10.039, -5.681], [6.02, 10.033, -4.257], [6.02, 2.007, -4.257], [6.02, 6.02, -4.257], [2.007, 10.033, -4.257], [2.007, 2.007, -4.257], [2.007, 6.02, -4.257], [6.02, 12.04, -2.838], [6.02, 4.013, -2.838], [6.02, 8.027, -2.838], [2.007, 12.04, -2.838], [2.007, 4.013, -2.838], [2.007, 8.027, -2.838], [0.0, 8.027, -1.419], [0.0, 0.0, -1.419], [0.0, 4.013, -1.419], [4.013, 8.027, -1.419], [4.013, 0.0, -1.419], [4.013, 4.013, -1.419], [0.0, 10.033, 0.0], [0.0, 2.007, 0.0], [0.0, 6.02, 0.0], [4.013, 10.033, 0.0], [4.013, 2.007, 0.0], [4.013, 6.02, 0.0], [2.007, 6.02, 1.419], [2.007, 10.033, 1.419], [2.007, 2.007, 1.419], [6.02, 6.02, 1.419], [6.02, 10.033, 1.419], [6.02, 2.007, 1.419], [2.007, 8.027, 2.838], [2.007, 12.04, 2.838], [2.007, 4.013, 2.838], [6.02, 8.027, 2.838], [6.02, 12.04, 2.838], [6.02, 4.013, 2.838], [4.013, 4.013, 4.257], [4.013, 8.027, 4.257], [4.013, 0.0, 4.257], [8.027, 4.013, 4.257], [8.027, 8.027, 4.257], [8.027, 0.0, 4.257], [4.005, 6.032, 5.664], [3.998, 10.029, 5.698], [3.998, 1.997, 5.687], [8.028, 6.032, 5.665], [8.037, 10.029, 5.698], [8.035, 1.998, 5.688], [6.015, 6.054, 7.055], [2.003, 6.052, 7.094], [6.015, 1.957, 7.088], [6.016, 10.046, 7.105], [2.002, 2.016, 7.147], [2.003, 9.978, 7.168], [6.013, 4.012, 8.397], [6.012, 8.048, 8.52], [2.0, 4.084, 8.533], [1.998, 12.009, 8.565], [6.01, 12.012, 8.594], [2.003, 7.962, 8.66], [7.96, 4.099, 9.852], [4.064, 4.099, 9.854], [4.075, 7.902, 10.036], [7.952, 7.905, 10.03], [0.009, 11.994, 10.01], [3.982, 11.992, 10.013], [3.979, 2.099, 11.206], [0.012, 2.1, 11.205], [4.745, 5.916, 11.381], [7.304, 5.924, 11.382], [-0.01, 9.941, 11.423], [3.985, 9.939, 11.427], [1.994, 2.467, 12.556], [6.009, 2.247, 12.612], [6.0, 9.952, 12.912], [1.985, 9.763, 12.9], [6.005, 0.169, 13.936], [4.039, 6.058, 13.677], [7.997, 6.095, 13.686], [2.0, 7.56, 14.312], [3.785, 0.61, 14.647], [0.215, 0.557, 14.618], [5.992, 7.361, 14.532], [4.055, 4.521, 15.724], [8.088, 4.505, 15.679], [7.891, 10.665, 15.874], [3.815, 10.7, 15.903], [8.103, 2.165, 16.381], [7.917, 8.356, 15.905], [4.054, 2.194, 16.416], [3.96, 8.389, 15.823], [1.809, 11.153, 17.157], [2.035, 5.282, 16.81], [5.869, 11.232, 16.984], [6.082, 5.268, 16.812], [2.029, 1.585, 17.882], [1.988, 7.652, 17.114], [6.063, 1.573, 17.713], [5.927, 7.619, 17.254], [1.679, 3.857, 18.859], [1.904, 9.395, 18.775], [5.816, 3.852, 18.737], [5.807, 9.502, 18.727], [6.616, 0.863, 19.979], [8.097, 6.792, 20.125], [2.9, 0.549, 19.947], [3.56, 6.641, 19.934], [7.604, 4.312, 20.302], [6.271, 10.671, 20.791], [2.943, 4.503, 20.799], [3.806, 10.327, 19.864]]}, "structure_relaxed_in_r2scan": {"lattice_angstrom": [[8.027, 0.0, 0.0], [0.0, 12.04, 0.0], [1.683, -1.554, 38.415]], "species": ["Cu", "Se", "Se", "Se", "Se", "Cu", "Se", "Se", "Se", "Se", "Se", "Se", "Cu", "Cu", "Se", "Ge", "Se", "Se", "Se", "Se", "Se", "Ge", "Ge", "Ge", "Ge", "Ge", "Ge", "Ge", "Ge", "Ge", "Ge", "Ge", "Ge", "Ge", "Ge", "Ge", "Ge", "Ge", "Ge", "Ge", "Ge", "Ge", "Ge", "Ge", "Ge", "Ge", "Ge", "Ge", "Ge", "Ge", "Ge", "Ge", "Ge", "Ge", "Ge", "Ge", "Ge", "Ge", "Ge", "Ge", "Ge", "Ge", "Ge", "Ge", "Ge", "Ge", "Ge", "Ge", "Ge", "Ge", "Ge", "Ge", "Ge", "Ge", "Ge", "Ge", "Ge", "Ge", "Ge", "Ge", "Ge", "Ge", "Ge", "Ge", "Ge", "Ge", "Ge", "Ge", "Ge", "Ge", "Ge", "Ge", "Ge", "Ge", "Ge", "Ge", "Ge", "Ge", "Ge", "Ge", "Ge", "Ge", "Ge", "Ge", "Ge", "Ge", "Ge", "Ge", "Ge", "Ge", "Ge", "Ge", "Ge", "Ge", "Ge", "Ge", "Ge", "Ge", "Ge", "Ge", "Ge", "Ge", "Ge", "Se", "Se", "Se", "Se", "Cu", "Se", "Se", "Cu", "Se", "Se", "Cu", "Cu", "Cu", "Cu", "Cu", "Se", "Se", "Se", "Se", "Se", "Se", "Se", "Se", "Cu", "Cu", "Cu", "Cu", "Se", "Se", "Se", "Se", "Se", "Se", "Se", "Se", "Cu", "Cu", "Cu", "Cu"], "cartesian_positions_angstrom": [[4.172, 8.481, -18.673], [2.928, 3.482, -17.526], [7.472, 4.793, -16.643], [6.784, 12.102, -16.613], [2.805, 11.36, -16.274], [-0.239, 2.403, -16.631], [6.786, 9.017, -16.159], [3.124, 9.027, -16.461], [4.641, 5.77, -15.818], [2.254, 6.005, -15.4], [6.189, 1.661, -14.942], [1.768, 1.947, -14.926], [5.132, 7.932, -14.959], [1.938, 4.138, -14.016], [0.219, 10.737, -13.626], [0.108, 1.034, -13.56], [7.918, 7.747, -12.73], [3.875, 8.07, -12.899], [7.926, 4.25, -12.713], [3.982, 12.042, -12.777], [4.058, 4.004, -12.827], [8.05, 9.775, -11.468], [8.0, 2.209, -11.404], [4.063, 6.045, -11.421], [4.043, 10.05, -11.386], [3.989, 1.986, -11.356], [8.043, 6.03, -11.14], [2.014, 9.996, -10.008], [6.061, 10.026, -10.01], [1.974, 2.031, -9.974], [6.01, 2.032, -9.971], [2.105, 6.025, -9.909], [5.982, 6.034, -9.871], [1.972, 12.026, -8.592], [6.046, 12.038, -8.58], [2.032, 4.007, -8.511], [5.988, 4.004, -8.5], [2.036, 8.041, -8.516], [6.021, 8.065, -8.511], [4.007, 12.039, -7.167], [8.026, 4.022, -7.11], [8.026, 12.038, -7.114], [4.024, 8.054, -7.082], [4.008, 3.997, -7.064], [8.039, 8.027, -7.104], [4.012, 1.98, -5.684], [4.015, 6.028, -5.678], [4.012, 10.059, -5.684], [0.002, 2.009, -5.691], [0.001, 6.022, -5.682], [0.002, 10.034, -5.684], [6.02, 10.033, -4.257], [6.02, 2.007, -4.257], [6.02, 6.02, -4.257], [2.007, 10.033, -4.257], [2.007, 2.007, -4.257], [2.007, 6.02, -4.257], [6.02, 12.04, -2.838], [6.02, 4.013, -2.838], [6.02, 8.027, -2.838], [2.007, 12.04, -2.838], [2.007, 4.013, -2.838], [2.007, 8.027, -2.838], [0.0, 8.027, -1.419], [0.0, 0.0, -1.419], [0.0, 4.013, -1.419], [4.013, 8.027, -1.419], [4.013, 0.0, -1.419], [4.013, 4.013, -1.419], [0.0, 10.033, 0.0], [0.0, 2.007, 0.0], [0.0, 6.02, 0.0], [4.013, 10.033, 0.0], [4.013, 2.007, 0.0], [4.013, 6.02, 0.0], [2.007, 6.02, 1.419], [2.007, 10.033, 1.419], [2.007, 2.007, 1.419], [6.02, 6.02, 1.419], [6.02, 10.033, 1.419], [6.02, 2.007, 1.419], [2.007, 8.027, 2.838], [2.007, 12.04, 2.838], [2.007, 4.013, 2.838], [6.02, 8.027, 2.838], [6.02, 12.04, 2.838], [6.02, 4.013, 2.838], [4.013, 4.013, 4.257], [4.013, 8.027, 4.257], [4.013, 0.0, 4.257], [8.027, 4.013, 4.257], [8.027, 8.027, 4.257], [8.027, 0.0, 4.257], [4.008, 6.033, 5.663], [3.999, 10.031, 5.697], [3.998, 1.996, 5.686], [8.028, 6.032, 5.664], [8.037, 10.031, 5.698], [8.038, 1.996, 5.687], [6.017, 6.06, 7.056], [2.005, 6.046, 7.083], [6.018, 1.97, 7.084], [6.017, 10.053, 7.107], [2.005, 2.021, 7.147], [2.005, 9.985, 7.165], [6.02, 4.02, 8.391], [6.014, 8.055, 8.512], [2.01, 4.083, 8.53], [2.001, 12.017, 8.556], [6.013, 12.029, 8.589], [2.003, 7.963, 8.636], [7.969, 4.107, 9.851], [4.077, 4.105, 9.858], [4.071, 7.902, 10.02], [7.958, 7.909, 10.016], [0.016, 12.009, 10.014], [3.982, 12.004, 10.016], [3.986, 2.11, 11.213], [0.027, 2.116, 11.208], [4.756, 5.93, 11.389], [7.304, 5.933, 11.384], [0.004, 9.943, 11.401], [3.982, 9.937, 11.402], [2.006, 2.572, 12.567], [6.022, 2.214, 12.647], [6.005, 9.933, 12.903], [1.99, 9.763, 12.918], [6.029, 0.11, 13.948], [4.032, 6.071, 13.682], [8.002, 6.114, 13.687], [2.005, 7.602, 14.425], [3.796, 0.572, 14.634], [0.232, 0.549, 14.603], [5.993, 7.338, 14.573], [4.051, 4.514, 15.679], [8.121, 4.514, 15.649], [7.842, 10.677, 15.846], [3.767, 10.694, 15.954], [8.142, 2.177, 16.37], [7.923, 8.362, 15.904], [4.053, 2.182, 16.4], [3.96, 8.386, 15.848], [1.732, 11.167, 17.198], [2.064, 5.306, 16.786], [5.823, 11.276, 17.017], [6.101, 5.273, 16.748], [2.014, 1.584, 17.856], [1.987, 7.687, 17.157], [6.044, 1.582, 17.704], [5.938, 7.613, 17.274], [1.644, 3.857, 18.836], [1.886, 9.42, 18.84], [5.782, 3.837, 18.667], [5.876, 9.517, 18.741], [6.516, 0.906, 19.982], [8.108, 6.678, 20.066], [2.897, 0.54, 19.89], [3.595, 6.571, 20.003], [7.558, 4.241, 20.247], [6.317, 10.673, 20.817], [2.956, 4.4, 20.813], [3.861, 10.278, 19.861]]}}], "notes_on_the_results": {"notes": ["at electron barriers under 0.28 eV the Fermi level is inside r²SCAN's own conduction band, whose electrons may hold the barrier up", "at hole barriers under 0.02 eV the Fermi level is inside r²SCAN's own valence band, whose holes may hold the barrier up", "the search could add or remove atoms at the chemical potentials given, as if from a reservoir, and the interface energy includes what that gained; had the two crystals been their only source, with pure elements left over, the same cells would give 0.18 J/m², or less if those elements reacted in turn"]}, "run_times": ["structure search with the learned potential PET-MAD, 3 runs (120 to 162 atoms): 768 to 1,196 s each on 16 vCPUs (AMD EPYC).", "r²SCAN relaxation in our DFT code, 3 runs (120 to 162 atoms): 144 to 668 s each on 16 vCPUs (AMD EPYC).", "r²SCAN single point in our DFT code (120 atoms): 1,397 s on 16 vCPUs (Intel Xeon).", "r²SCAN single point in our DFT code, 2 runs (145 to 162 atoms): 167 to 216 s each on 60 vCPUs (AMD EPYC)."]}